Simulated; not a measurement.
{"formula": "La12Ru6In", "space_group": "Im-3", "property": "optical response and colour of a metal", "method": {"name": "r²SCAN", "program": "dft", "known_error": "In our tests on 21 metals, its reflectance near 633 nm missed the measured one by 4 percentage points in the median, but by 19 to 28 in copper, TiN and AuAl₂, and in an earlier test by 38 in VN."}, "notes": ["The spectrum is that of independent particles, without local fields or spin–orbit coupling. The free electrons' damping isn't calculated, but taken as 0.1 eV. The transitions between bands are smeared by 0.1 eV, and their lifetimes, which would smooth peaks and dips, are left out.", "A reflectance is a flat surface's at normal incidence, and the colour is that of its mirror reflection in daylight. They and ε are means over polarisations. The film is free-standing and has that mean ε, and the sunlight is AM1.5G. The sphere is far smaller than the wavelength, and a value for a range is a mean over photon energy.", "r²SCAN misplaces the f levels of La, so the transitions from or to them are unreliable.", "The lowest plasmon is taken as the first energy at which ε₁ rises through zero with an ε₂ under 2, or under 5 if that zero is sharp. The strongest peak of energy loss can lie far higher. Over 8 eV ε₁ often grazes zero, so the plasmon can be many eV wide, and another zero could have counted. Its energy hasn't been tested against measurement."], "values": {"unscreened_plasma_energy_of_free_electrons_eV": 2.09, "lowest_plasmon_eV": 10.9, "interband_onset_eV": null, "reflectance_percent": {"450 nm": 55, "550 nm": 57, "633 nm": 61, "650 nm": 61}, "permittivity_at_633_nm": {"ε1": -4.8, "ε2": 25}, "interband_ε2": {"0.5 eV": 75, "0.75 eV": 49, "1 eV": 34, "1.25 eV": 32, "1.5 eV": 31, "2 eV": 24, "3 eV": 14, "5 eV": 6.6}, "plasmonic_quality_−ε1/ε2_at_633_nm": 0.2, "colour_CIELAB": {"L*": 81, "a*": 2, "b*": 2, "C*": 2}, "sunlight_absorbed_by_an_opaque_piece_percent": 40, "daylight_through_a_10_nm_film_percent": 21, "absorption_of_a_small_sphere_in_water_um2_per_um3": {"400 to 700 nm": 15, "700 to 1350 nm": 4.4}, "mean_interband_ε2_from_800_to_2500_nm": 40}, "structure": {"cell": {"a": 10.328}, "sites": [["La", "24g", 0, 0.1967, 0.3127], ["Ru", "12e", 0.1342, 0, 0.5], ["In", "2a", 0, 0, 0]], "relaxed_in": "r²SCAN", "starting_structure": "a calculated one from the Alexandria database"}, "ground_state": {"method": "r²SCAN", "program": "dft", "energy_above_hull_meV_per_atom": 73, "magnetic_order": "none"}, "notes_on_the_results": {"notes": ["The mean ε₁ first rises through zero at 0.94 eV, but with an ε₂ of 35 that is too damped to count as a plasmon. The lowest zero that is sharp, or has little loss, is the plasmon at 10.90 eV.", "The mean ε₂ of the transitions between bands is already over 1 at 0.3 eV, the lowest energy that is looked at, so no onset is given. A clear window, in which it stays under 1 just above the plasmon, is looked for only where the plasmon lies under 5 eV.", "The absorption of a small sphere of it in water has no strong, clear peak between 0.5 and 5 eV, but rises to 81 μm² per μm³ by 5 eV. The sphere's plasmon needs ε₁ near −3.5 and a small ε₂."]}, "run_times": {"this_property": ["r²SCAN single point with independent-particle optics (19 atoms, 5×5×5 k-mesh, 444 bands, k·p interpolation between the k-points): 5.3 min on 4 vCPUs (Intel Xeon)."]}}